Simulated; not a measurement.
{"formula": "SrMg4Au2", "space_group": "P4_2/mnm", "property": "relaxed structure and formation energy", "method": {"name": "r²SCAN", "program": "our DFT code", "known_error": "On alloys and other crystals with few anions or none in our tests, it missed measured formation enthalpies by 0.05 eV per atom and volumes by 1.5% on average. Its competing phases and elements may have used any of our builds. Put on one zero, their energies agreed within 0.13 meV per atom in nine of ten, but about one magnetic run in fifty ended in another state."}, "notes": ["A learned potential took the relaxation's first steps, and DFT finished it. No distortion of lower symmetry was looked for, except any that an order of spins or orbitals brings, so the crystal may be unstable against one.", "The values with spin–orbit coupling rest on a further run, with no atom moved. All the others leave it out. In our tests on six compounds, our DFT code and VASP differed by 0.01 eV per atom on average in the coupling's effect on the formation energy.", "The hull is built from a list of measured and predicted phases of these elements, in the same method. Most of those were relaxed by a learned potential and then loosely by DFT, which in a few left the potential's cell as it was.", "In our tests the cohesive energies of 22 transition metals missed by 0.4 eV per atom on average, and a compound carries its elements' errors in proportion.", "The states at the Fermi level are averaged over about 0.1 eV.", "The formation energy is relative to fcc Sr (ferromagnetic in r²SCAN, unlike the real metal; the moments lower that metal by about 8 meV per Sr atom), hcp Mg and fcc Au.", "Our list of phases has no other structure of this formula, so none was compared."], "structure": {"cell": {"a": 8.471, "c": 4.459}, "sites": [["Sr", "2a", 0, 0, 0], ["Mg", "8i", 0.1614, 0.5879, 0], ["Au", "4f", 0.2798, 0.2798, 0]], "relaxed_in": "r²SCAN", "before_relaxation": {"source": "a calculated one from the Alexandria database", "space_group": "P4_2/mnm", "cell": {"a": 8.55, "c": 4.465}, "sites": [["Sr", "2a", 0, 0, 0], ["Mg", "8i", 0.1604, 0.588, 0], ["Au", "4f", 0.2822, 0.2822, 0]]}}, "values": {"formation_energy_eV_per_atom": -0.538, "energy_above_hull_meV_per_atom": 0, "cohesive_energy_eV_per_atom": 2.75, "band_gap_eV": 0.0, "states_at_fermi_level_per_eV_per_atom": 0.39, "unenhanced_sommerfeld_coefficient_mJ_per_K2_per_mol_of_atoms": 0.92, "density_g_per_cm3": 6.01, "volume_Å3_per_atom": 22.85, "magnetic_order": "none", "formation_energy_with_spin_orbit_eV_per_atom": -0.55, "band_gap_with_spin_orbit_eV": 0.0, "states_at_fermi_level_with_spin_orbit_per_eV_per_atom": 0.4, "dimensions_of_bonding": 3, "is_polar": false, "nearest_neighbours_Å": {"Mg–Au": 2.8, "Sr–Au": 3.35}, "neighbours": {"Sr": "6 Au (2 at 3.35 and 4 at 3.45 Å) and 12 Mg (8 at 3.71 and 4 at 3.75 Å)", "Mg": "3 Au at 2.80 Å, 6 Mg (1 at 3.00, 1 at 3.11 and 4 at 3.13 Å) and 3 Sr (2 at 3.71 and 1 at 3.75 Å)", "Au": "6 Mg at 2.80 Å and 3 Sr (1 at 3.35 and 2 at 3.45 Å)"}, "lowest_mixture_of_other_formulas": [{"formula": "Sr2Mg4Au3", "space_group": "P-62m", "share_of_atoms": 0.429, "formation_energy_eV_per_atom": -0.606, "structure_is_by_analogy": true}, {"formula": "Mg3Au", "space_group": "P-3c1", "share_of_atoms": 0.381, "formation_energy_eV_per_atom": -0.434, "structure_is_from": "the Materials Project"}, {"formula": "SrMg2Au", "space_group": "Cmcm", "share_of_atoms": 0.191, "formation_energy_eV_per_atom": -0.503, "structure_is_from": "OQMD"}], "energy_above_that_mixture_meV_per_atom": -17}, "notes_on_the_results": {"notes": ["The relaxed crystal is itself among the listed phases, one from Alexandria.", "No moments survive from a start with parallel spins."]}, "run_times": {"relaxation_and_ground_state": ["The learned potential PET-MAD, first guess at the structure, which DFT may not use (14 atoms): 12 s on 4 vCPUs (AMD EPYC).", "Our DFT code, r²SCAN single point, 4 runs (14 atoms): from 14 s (108 k-points, light settings) to 26 s (108 k-points, spin-polarised, light settings) on 4 vCPUs (AMD EPYC), summing to 83 s.", "Our DFT code, r²SCAN relaxation, 2 runs (14 atoms): 15 s (160 k-points, 6 steps) and 18 s (300 k-points, 5 steps) on 16 vCPUs (AMD EPYC).", "Our DFT code, r²SCAN single point with band energies (14 atoms, 160 k-points, bands at 93 k-points): 15 s on 16 vCPUs (AMD EPYC).", "Our DFT code, r²SCAN single point with density of states (14 atoms, 64 k-points, 512-point k-mesh for the density of states): 14 s on 16 vCPUs (AMD EPYC).", "Our DFT code, r²SCAN+SOC single point with density of states (14 atoms, 64 k-points, 512-point k-mesh for the density of states): 33 s on 16 vCPUs (AMD EPYC).", "Together these used 32 vCPU-minutes."]}}